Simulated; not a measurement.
{"formula": "Tl2YbP2S7", "space_group": "C2/m", "property": "magnetic ground state among collinear orders", "method": {"name": "r²SCAN+rVV10", "program": "dft", "known_error": "On compounds of Ce, Yb and the actinides in our tests, it told rightly whether a magnet has a net moment or is an antiferromagnet in 29 of 41, and gave moments to 30 of 43 that have no magnetic order. Its competing phases and elements may have used any of our builds. Put on one zero, their energies agreed within 0.13 meV per atom in nine of ten, but about one magnetic run in fifty ended in another state."}, "notes": ["The moments are spins alone, and a site's is that within a sphere whose radius is about 0.4 of its atom's shortest bond.", "The values with spin–orbit coupling rest on a further run, with no atom moved and the spins started along c. All the others leave it out.", "r²SCAN binds trivalent Yb too weakly, by about 0.6 eV for each Yb atom beyond its usual error, and divalent YbCl₂ by 0.4, in our tests against measurement. It also puts Yb's filled 4f levels too high, which narrows the gap of a compound of divalent Yb or closes it.", "Beside the open 4f shell of trivalent Ce, Eu or Yb, the gap in r²SCAN+rVV10 usually opens at the 4f levels, and was 4 to 8 times too narrow in our tests on five oxides."], "caution": "Some of these results are doubtful; see the notes after them.", "values": {"magnetic_order": "antiferromagnetic", "kind_of_order_is_decided_in_this_method": false, "net_moment_μB_per_formula_unit": 0.0, "site_moments_μB": {"Yb": [0.69, -0.69]}, "with_spin_orbit": {"sizes_of_spin_moments_μB": {"Yb": 0.61}}, "without_it_on_the_same_k_points": {"sizes_of_spin_moments_μB": {"Yb": 0.69}}, "list_of_orders": [{"order": "the ground state's order (spins opposed in all of the Yb–Yb pairs at 5.06 Å, none at 6.60 Å, all at 7.56 Å and all at 8.12 Å)", "energy_meV_per_magnetic_atom": -3.1}, {"order": "spins opposed in all of the Yb–Yb pairs at 5.06 Å, none at 6.60 Å, none at 7.56 Å and all at 8.12 Å", "energy_meV_per_magnetic_atom": -2.5}, {"order": "spins opposed in all of the Yb–Yb pairs at 5.06 Å, none at 6.60 Å, none at 7.56 Å and none at 8.12 Å", "energy_meV_per_magnetic_atom": -1.5}, {"order": "spins opposed in all of the Yb–Yb pairs at 5.06 Å, none at 6.60 Å, all at 7.56 Å and none at 8.12 Å", "energy_meV_per_magnetic_atom": -1.3}, {"order": "spins opposed in half of the Yb–Yb pairs at 5.06 Å, all at 6.60 Å, all at 7.56 Å and all at 8.12 Å", "energy_meV_per_magnetic_atom": -1.1}, {"order": "parallel spins", "energy_meV_per_magnetic_atom": 0}]}, "structure": {"cell": {"a": 20.666, "b": 6.599, "c": 9.117, "beta": 108.56}, "sites": [["Tl", "4i", 0.0128, 0, 0.2583], ["Tl", "4i", 0.317, 0, 0.6828], ["Yb", "4i", 0.3371, 0, 0.1591], ["P", "4i", 0.1649, 0, 0.0499], ["P", "4i", 0.4491, 0, 0.5174], ["S", "4i", 0.2215, 0, 0.9018], ["S", "4i", 0.2292, 0, 0.2726], ["S", "4i", 0.4703, 0, 0.7468], ["S", "8j", 0.1008, 0.2509, 0.5923], ["S", "8j", 0.1035, 0.2492, 0.0104]], "relaxed_in": "r²SCAN+rVV10", "starting_structure": "a guess, made by putting other elements into another crystal's structure, and relaxing or resizing it with learned potentials"}, "ground_state": {"method": "r²SCAN+rVV10", "program": "dft", "energy_above_hull_meV_per_atom": 0}, "notes_on_the_results": {"notes": ["By their coarse meshes of k-points, the list's energies can be several meV off.", "The magnetic order is undecided, since the lowest states are too close to rank with confidence. One of them has a net moment of 1.0 μB per formula unit, and the values are for another. Spins are opposed in all of the Yb–Yb pairs at 5.06 Å and in none at 6.60 Å. The spins form alternating (100) layers, 3.4 to 6.4 Å apart. The pairs that S bridges at over 140° are Yb–S–Yb at 6.60 Å (141°), all parallel.", "This is the lowest state found from 18 collinear starts. The list's distances and energies, per Yb, are from rougher runs with fewer k-points, on the structure relaxed from parallel spins. With the two compared states relaxed and with the full k-points, this state lies 3.2 meV per Yb below parallel spins. The list leaves out further states, from −1.2 up."]}}